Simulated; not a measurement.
{"formula": "K2FePuO6", "space_group": "Fm-3m", "property": "band gap", "method": {"name": "HSE06, without phonons or spin–orbit coupling", "program": "dft", "known_error": "We have no test on such magnets, and in our tests on four magnetic dioxides of actinides HSE06 missed the measured gap by 0.3 eV on average."}, "notes": ["Excitations within a partly filled d shell can absorb light far below this gap.", "Spin–orbit coupling, which is left out, splits a partly filled f shell, and may change this gap markedly.", "The remaining notes are on the crystal's structure and ground state.", "A partly filled 5f shell has several states in r²SCAN, and a calculation can end in one that is up to 0.1 eV per atom above the lowest, with another gap and another ranking of the magnetic orders.", "r²SCAN puts the filled 5f levels of plutonium too high and the empty ones too low, so the real gap may be much wider than r²SCAN's, as it was by 1.5 to 2 eV in our tests of three dioxides.", "r²SCAN+U can choose the wrong magnetic order, or give one to a crystal that really has none."], "caution": "The crystal's structure or ground state is in some doubt; see the notes after the results.", "values": {"band_gap_eV": 2.55, "gap_type": "direct", "valence_top_at": "L", "conduction_bottom_at": "L", "least_direct_gap_eV": 2.55, "band_gap_with_spin_orbit_eV": null, "sizes_of_the_largest_moments_within_atomic_spheres_μB": {"Fe": 3.98, "Pu": 1.66}}, "structure": {"cell": {"a": 8.066}, "sites": [["K", "8c", 0.25, 0.25, 0.25], ["Fe", "4a", 0, 0, 0], ["Pu", "4b", 0.5, 0.5, 0.5], ["O", "24e", 0.2505, 0, 0]], "relaxed_in": "r²SCAN+U (U = 2.5 eV on Fe)", "starting_structure": "a calculated one from the Alexandria database"}, "ground_state": {"method": "r²SCAN+U", "program": "dft", "energy_above_hull_meV_per_atom": 6, "band_gap_eV": 1.63, "band_gap_with_spin_orbit_eV": 1.35, "magnetic_order": "ferromagnetic"}, "notes_on_the_results": {"notes": ["Both edges belong to the majority spin.", "HSE06 with spin–orbit coupling isn't set up here for magnets. The change that the coupling makes in r²SCAN+U would leave a gap of 2.27 eV, but what it does to this partly filled shell there needn't hold in HSE06.", "The remaining notes are on the crystal's structure and ground state.", "The ground state's moments on plutonium are the spins alone, without the orbital moments that spin–orbit coupling brings. The real moments on plutonium, and their order, may be quite different, or they may vanish."]}, "run_times": {"this_property": ["HSE06 single point, 2 runs (10 atoms, 4×4×4 k-mesh, spin-polarised): 21 to 25 s each on 16 vCPUs.", "PBEsol+U single point, 2 runs (10 atoms, 3×3×3 k-mesh, spin-polarised): 4 to 5 s each on 4 vCPUs (Intel Xeon).", "PBEsol+U search for the lowest filling of the orbitals (10 atoms, 3×3×3 k-mesh, spin-polarised, light settings): 27 s on 4 vCPUs (Intel Xeon).", "Together these used 15 vCPU-minutes."]}}